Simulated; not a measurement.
{"formula": "C10H16Cl4Se", "space_group": "C2/c", "property": "band gap under pressure", "method": {"name": "r²SCAN+rVV10, from cells of slightly less and more volume with the shape and atoms relaxed, at 0 K", "program": "dft", "known_error": "In our tests of r²SCAN on nine mostly stiff crystals without moments, the gap's dE/d ln V was on average 1.0 eV from the measured one and its dE/dP 7 meV per GPa, though a soft crystal's error per GPa can be many times that."}, "notes": ["Its molecules, chains or layers are only weakly bound to one another, so the modulus, and any slope per GPa, is rough.", "The remaining notes are on the crystal's structure and ground state.", "In a crystal of molecules, the gap in r²SCAN+rVV10 was typically 35 to 45% narrower than by G₀W₀ in our tests."], "caution": "Some of these results are doubtful; see the notes after them.", "values": {"gap_slope_with_pressure_meV_per_GPa": -50.1, "gap_slope_with_log_volume_eV": 0.64, "least_direct_gap_slope_with_log_volume_eV": 0.39, "hydrostatic_bulk_modulus_GPa": 12.8}, "structure": {"cell": {"a": 20.424, "b": 5.931, "c": 14.697, "beta": 133.8}, "sites": [["C", "8f", 0.0558, 0.0413, 0.2063], ["C", "8f", 0.0918, 0.2547, 0.2886], ["C", "8f", 0.1048, 0.0374, 0.1606], ["C", "8f", 0.1502, 0.3748, 0.274], ["C", "8f", 0.1895, 0.1816, 0.2566], ["H", "8f", 0.0177, 0.0386, 0.3723], ["H", "8f", 0.0622, 0.1167, 0.0679], ["H", "8f", 0.0753, 0.1036, 0.7665], ["H", "8f", 0.1091, 0.4827, 0.1906], ["H", "8f", 0.1202, 0.1333, 0.6526], ["H", "8f", 0.1318, 0.2158, 0.3873], ["H", "8f", 0.2203, 0.2399, 0.2231], ["H", "8f", 0.2404, 0.0919, 0.3458], ["Se", "4e", 0, 0.4676, 0.25], ["Cl", "8f", 0.0745, 0.4827, 0.4661], ["Cl", "8f", 0.233, 0.4421, 0.905]], "relaxed_in": "r²SCAN+rVV10", "starting_structure": "a measured one from the Crystallography Open Database"}, "ground_state": {"method": "r²SCAN+rVV10", "program": "dft", "energy_above_hull_meV_per_atom": 85, "band_gap_eV": 3.86, "magnetic_order": "none"}, "notes_on_the_results": {"notes": ["With 2% less and more volume (steps of 0.02 in ln V), and the shape and atoms relaxed, the pressure changes by +0.28 and −0.24 GPa, which is a bulk modulus of 12.8 GPa. Each 1% of volume changes a by 0.35%, b by 0.45% and c by 0.20%, and the angles too.", "The r²SCAN+rVV10 gap changes by −12 meV when squeezed and by +14 meV when stretched, so dE/d ln V is 0.64 eV and dE/dP is −50.1 meV per GPa.", "The least direct gap changes by −7 meV when squeezed and by +9 meV when stretched, so its dE/d ln V is 0.39 eV and its dE/dP is −30.6 meV per GPa.", "A slope of under 1 eV in the volume is within the method's error, so even its sign is unsure."]}, "run_times": {"this_property": ["r²SCAN+rVV10 relaxation in a fixed cell, 7 runs (62 atoms, 81 k-points): from 10 s (1 step) to 2.5 min (6 steps) on 16 vCPUs, summing to 6.7 min.", "r²SCAN+rVV10 single point with band energies, 3 runs (62 atoms, 24 k-points): from 7 s (bands at 27 k-points) to 15 s (bands at 37 k-points) on 16 vCPUs, summing to 36 s.", "Together these used 1.9 vCPU-hours."]}}